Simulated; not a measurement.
{"material": "amorphous In₀.₈Si₀.₂O₁.₆ on Si", "family": "amorphous insulators on silicon, germanium and other cubic channels", "design": {"channel": "Si", "host": "In", "guest": "Si", "share": 0.2, "nitrogen": 0}, "what": "one periodic stack of amorphous In₀.₈Si₀.₂O₁.₆ and Si(001), with two interfaces", "formula": "In40O96Si98", "method": "A stack is periodic, with two abrupt interfaces on Si(001), and has no native oxide, interlayer, hydrogen or fixed charge. The insulator has just enough extra anions to take the electrons of the faces' cut bonds. The insulator was melted and quenched between the faces by the learned potential PET-MAD, with every mass set to 25 u, under restraints that keep the channel whole, its back bonds free of anions, the anions apart and the film unpolarised. Then r²SCAN relaxed it for up to about eight steps at one k-point, with the channel's inner planes held, and lined up the two sides by the potentials at their atoms. The insulator's edges are medians over 6 cells of the glass alone, which PET-MAD quenched and r²SCAN relaxed. They are from PBE0 with 1/ε∞ of exact exchange, in one snapshot of PET-MAD's zero-point and 300 K vibrations. The channel's edges are HSE06's at r²SCAN's lattice, with the valence edge raised as spin–orbit coupling raises r²SCAN's. The code is our DFT code, but for the channel's lattice and spin–orbit shift and the glass's ε∞, which are VASP's.", "check_against_measurements": {"summary": "This method failed its check, against internal photoemission from one group on 12 channels and photoemission from seven groups on silicon. Between channels, a change in the insulator's conduction edge over the channel's valence edge was 0.68 eV off (root mean square), where 0.5 was allowed and predicting no change gives 0.70. A change of insulator was 0.69 eV off for electrons, against 0.64, and 0.87 for holes, against 0.92. Without silica, both were about twice as far off as predicting no change. Against internal photoemission, the conduction edges of insulators other than silica lay 0.5 eV too low on silicon, on average, and 0.5 eV too high on germanium. Barriers for holes were 0.7 eV too high on average, and Al₂O₃'s and HfO₂'s on silicon 0.9 to 2.3 eV too high. Nine of the alloy channels weren't compared, SiGe among them. The channel's gap, which the barrier for electrons subtracts, is unchecked, as are the density, the permittivity and the bonds.", "properties": {}}, "caveats": ["The potential feels no long-range field, and it sets where the ions near the interface end up, and so the interface's dipole. Melting eight pairs again in r²SCAN moved their mean barriers by up to 0.7 eV, and the standard errors leave that out.", "A stack has a gap if r²SCAN gives it over 0.3 eV at its one k-point. The others are averaged in, and the mean is unsound if they are the majority.", "By our own rule, a cell is partly crystallised if its cations' strongest Bragg peak is over half a perfect crystal's. Glassy ones have 0.15 to 0.4 of it, and some lie between.", "The hybrid's gaps of these glasses can miss those of real films by about 2 eV either way. Silica's is 9.9 eV against a measured 8.9 (Afanas'ev and Stesmans, 2000)."], "this_stack": {"electron_barrier_ev": -1.185, "hole_barrier_ev": 3.565, "r2scan_gap_at_one_k_point_ev": 0.348}, "mean_of_all_stacks": {"electron_barrier_ev": null, "hole_barrier_ev": null, "percent_with_a_gap": 20.0}, "partly_crystallised": false, "strongest_bragg_peak_of_the_cations": 0.293, "mean_atom_of_the_channel_faces": {"bonds_to_insulator_anions": 2.125, "bonds_to_insulator_cations": 0.0, "bonds_along_the_face": 0.0, "share_with_under_four_bonds": 0.0}, "largest_force_left_ev_angstrom": 0.042, "quench_ps": 14.1, "structure_from_learned_potential": {"lattice_angstrom": [[10.88, 0.0, 0.0], [0.0, 10.88, 0.0], [0.0, 0.0, 33.657]], "sites_fractional": [["Si", 0.0194, 0.0218, 0.4024], ["Si", 0.2377, 0.2138, 0.4053], ["Si", 0.9731, 0.4776, 0.4072], ["Si", 0.266, 0.7782, 0.4064], ["Si", 0.5164, 0.9348, 0.4238], ["Si", 0.7608, 0.2759, 0.4066], ["Si", 0.5268, 0.506, 0.4087], ["Si", 0.7132, 0.7347, 0.4185], ["Si", 0.1264, 0.3713, 0.3681], ["Si", 0.3854, 0.1151, 0.3649], ["Si", 0.1319, 0.8831, 0.3623], ["Si", 0.3755, 0.6214, 0.3697], ["Si", 0.6291, 0.3802, 0.3621], ["Si", 0.8718, 0.1315, 0.3659], ["Si", 0.6251, 0.873, 0.3651], ["Si", 0.8679, 0.6299, 0.3676], ["Si", 0.0007, 0.2515, 0.3245], ["Si", 0.2566, 0.0053, 0.3223], ["Si", 0.0, 0.7493, 0.3256], ["Si", 0.2497, 0.4998, 0.3265], ["Si", 0.4996, 0.2498, 0.3244], ["Si", 0.7502, 0.0019, 0.3251], ["Si", 0.4965, 0.7472, 0.3254], ["Si", 0.7544, 0.5057, 0.3232], ["Si", 0.125, 0.125, 0.2828], ["Si", 0.375, 0.375, 0.2828], ["Si", 0.125, 0.625, 0.2828], ["Si", 0.375, 0.875, 0.2828], ["Si", 0.625, 0.125, 0.2828], ["Si", 0.875, 0.375, 0.2828], ["Si", 0.625, 0.625, 0.2828], ["Si", 0.875, 0.875, 0.2828], ["Si", 0.0, 0.0, 0.2424], ["Si", 0.25, 0.25, 0.2424], ["Si", 0.0, 0.5, 0.2424], ["Si", 0.25, 0.75, 0.2424], ["Si", 0.5, 0.0, 0.2424], ["Si", 0.75, 0.25, 0.2424], ["Si", 0.5, 0.5, 0.2424], ["Si", 0.75, 0.75, 0.2424], ["Si", 0.125, 0.375, 0.202], ["Si", 0.375, 0.125, 0.202], ["Si", 0.125, 0.875, 0.202], ["Si", 0.375, 0.625, 0.202], ["Si", 0.625, 0.375, 0.202], ["Si", 0.875, 0.125, 0.202], ["Si", 0.625, 0.875, 0.202], ["Si", 0.875, 0.625, 0.202], ["Si", 0.0, 0.25, 0.1616], ["Si", 0.25, 0.0, 0.1616], ["Si", 0.0, 0.75, 0.1616], ["Si", 0.25, 0.5, 0.1616], ["Si", 0.5, 0.25, 0.1616], ["Si", 0.75, 0.0, 0.1616], ["Si", 0.5, 0.75, 0.1616], ["Si", 0.75, 0.5, 0.1616], ["Si", 0.125, 0.125, 0.1212], ["Si", 0.375, 0.375, 0.1212], ["Si", 0.125, 0.625, 0.1212], ["Si", 0.375, 0.875, 0.1212], ["Si", 0.625, 0.125, 0.1212], ["Si", 0.875, 0.375, 0.1212], ["Si", 0.625, 0.625, 0.1212], ["Si", 0.875, 0.875, 0.1212], ["Si", 0.9988, 0.9996, 0.0796], ["Si", 0.2506, 0.251, 0.0794], ["Si", 0.0005, 0.4998, 0.0799], ["Si", 0.2539, 0.7465, 0.0808], ["Si", 0.5041, 0.9961, 0.0792], ["Si", 0.7499, 0.2478, 0.0803], ["Si", 0.5014, 0.498, 0.083], ["Si", 0.7526, 0.7464, 0.0799], ["Si", 0.1275, 0.3847, 0.0377], ["Si", 0.3773, 0.119, 0.0395], ["Si", 0.1264, 0.8653, 0.041], ["Si", 0.3826, 0.6208, 0.042], ["Si", 0.6207, 0.3724, 0.0428], ["Si", 0.8691, 0.1257, 0.0375], ["Si", 0.6307, 0.8712, 0.0379], ["Si", 0.8715, 0.6139, 0.0384], ["Si", 0.0232, 0.2312, 0.001], ["Si", 0.2236, 0.0161, 0.0015], ["Si", 0.9834, 0.7588, 0.0011], ["Si", 0.2806, 0.4863, 0.9977], ["Si", 0.48, 0.2684, 0.0015], ["Si", 0.777, 0.9715, 0.9957], ["Si", 0.5295, 0.7173, 0.0012], ["Si", 0.7282, 0.4985, 0.998], ["O", 0.8696, 0.1749, 0.8134], ["In", 0.9043, 0.6032, 0.4918], ["In", 0.9459, 0.0007, 0.648], ["In", 0.3638, 0.893, 0.4975], ["O", 0.0301, 0.1836, 0.8734], ["O", 0.1927, 0.043, 0.6509], ["O", 0.4614, 0.7664, 0.9623], ["In", 0.0931, 0.4323, 0.5589], ["In", 0.5641, 0.9517, 0.5837], ["O", 0.3068, 0.0463, 0.8736], ["O", 0.3013, 0.2387, 0.4492], ["O", 0.3859, 0.3696, 0.7465], ["O", 0.7528, 0.6614, 0.5255], ["O", 0.5304, 0.8661, 0.5294], ["In", 0.4112, 0.646, 0.9189], ["In", 0.8904, 0.5248, 0.7473], ["In", 0.0589, 0.8863, 0.4869], ["O", 0.0448, 0.996, 0.8196], ["O", 0.9975, 0.4886, 0.8967], ["In", 0.2066, 0.5431, 0.6425], ["Si", 0.6558, 0.1502, 0.6825], ["O", 0.7803, 0.5781, 0.6302], ["In", 0.3695, 0.8382, 0.7605], ["O", 0.6782, 0.3652, 0.5824], ["O", 0.3793, 0.0688, 0.5869], ["O", 0.4352, 0.9572, 0.8093], ["Si", 0.9539, 0.0877, 0.8432], ["O", 0.2425, 0.566, 0.5818], ["In", 0.24, 0.199, 0.6148], ["In", 0.6375, 0.9853, 0.7911], ["O", 0.9444, 0.8495, 0.6846], ["In", 0.1164, 0.6223, 0.9157], ["O", 0.2722, 0.8296, 0.5716], ["In", 0.5383, 0.4088, 0.6237], ["O", 0.6578, 0.7965, 0.8152], ["Si", 0.8745, 0.9456, 0.5692], ["In", 0.7716, 0.225, 0.6085], ["O", 0.7517, 0.996, 0.9488], ["O", 0.1833, 0.8885, 0.7396], ["O", 0.3825, 0.8569, 0.4282], ["O", 0.2281, 0.9982, 0.954], ["O", 0.6513, 0.825, 0.679], ["O", 0.2228, 0.5877, 0.7023], ["O", 0.5608, 0.467, 0.8229], ["In", 0.0562, 0.8205, 0.7987], ["O", 0.4095, 0.2969, 0.5966], ["O", 0.0284, 0.7094, 0.9594], ["In", 0.2037, 0.578, 0.8196], ["O", 0.867, 0.3767, 0.4216], ["O", 0.916, 0.471, 0.5382], ["O", 0.9146, 0.3367, 0.7381], ["Si", 0.5346, 0.911, 0.6942], ["O", 0.4284, 0.2106, 0.5217], ["Si", 0.6448, 0.796, 0.8643], ["In", 0.0957, 0.7377, 0.7014], ["O", 0.0352, 0.6643, 0.8392], ["In", 0.8657, 0.1475, 0.7487], ["O", 0.747, 0.7033, 0.8811], ["Si", 0.9093, 0.508, 0.6421], ["Si", 0.4667, 0.4425, 0.8604], ["O", 0.4821, 0.8104, 0.6148], ["O", 0.333, 0.5042, 0.8567], ["In", 0.7488, 0.5301, 0.5668], ["O", 0.6057, 0.1591, 0.814], ["O", 0.7664, 0.4158, 0.9593], ["O", 0.3527, 0.6951, 0.5044], ["In", 0.7096, 0.8336, 0.5042], ["O", 0.1248, 0.1256, 0.0089], ["O", 0.0216, 0.2376, 0.9521], ["O", 0.9813, 0.7081, 0.7531], ["O", 0.5502, 0.9081, 0.7421], ["O", 0.2812, 0.2323, 0.8029], ["O", 0.6203, 0.8416, 0.4474], ["In", 0.9123, 0.3187, 0.9096], ["O", 0.5211, 0.4964, 0.9033], ["O", 0.2473, 0.7678, 0.8077], ["O", 0.9922, 0.1182, 0.6986], ["O", 0.8144, 0.9596, 0.7639], ["O", 0.9823, 0.8759, 0.5949], ["O", 0.1468, 0.2446, 0.563], ["In", 0.1647, 0.1036, 0.9092], ["O", 0.8947, 0.0848, 0.589], ["O", 0.2586, 0.5492, 0.9541], ["O", 0.4805, 0.4217, 0.445], ["O", 0.0273, 0.5356, 0.4492], ["In", 0.6244, 0.6191, 0.7882], ["O", 0.1802, 0.7518, 0.4459], ["O", 0.4507, 0.6598, 0.7629], ["O", 0.3751, 0.3714, 0.9897], ["Si", 0.4621, 0.1842, 0.5681], ["O", 0.8177, 0.7383, 0.4545], ["Si", 0.2579, 0.3245, 0.7666], ["O", 0.7415, 0.1804, 0.9007], ["O", 0.4815, 0.2957, 0.8705], ["In", 0.3038, 0.8883, 0.631], ["O", 0.7735, 0.0952, 0.6569], ["In", 0.7118, 0.3166, 0.8231], ["In", 0.2037, 0.5935, 0.4821], ["In", 0.5006, 0.2344, 0.4593], ["In", 0.405, 0.6826, 0.5635], ["O", 0.4858, 0.5424, 0.6654], ["In", 0.625, 0.3321, 0.92], ["In", 0.3968, 0.5346, 0.7204], ["O", 0.5559, 0.5824, 0.588], ["O", 0.0608, 0.7083, 0.5176], ["In", 0.0357, 0.319, 0.691], ["O", 0.6537, 0.9418, 0.8793], ["O", 0.1791, 0.2439, 0.7321], ["O", 0.1942, 0.4194, 0.5063], ["O", 0.2082, 0.0051, 0.501], ["O", 0.5015, 0.7572, 0.8734], ["O", 0.6258, 0.6119, 0.4238], ["O", 0.489, 0.0361, 0.4587], ["In", 0.8657, 0.5726, 0.8583], ["O", 0.1226, 0.1236, 0.4174], ["O", 0.8861, 0.8706, 0.9948], ["In", 0.418, 0.1485, 0.8325], ["O", 0.9658, 0.54, 0.6863], ["O", 0.6282, 0.6088, 0.9872], ["O", 0.9005, 0.3567, 0.64], ["O", 0.686, 0.1626, 0.729], ["O", 0.6247, 0.2745, 0.6584], ["O", 0.8864, 0.9256, 0.5213], ["O", 0.7415, 0.888, 0.5804], ["O", 0.878, 0.0038, 0.8759], ["In", 0.1058, 0.733, 0.5805], ["In", 0.172, 0.0614, 0.7143], ["O", 0.1783, 0.349, 0.6496], ["O", 0.7331, 0.6382, 0.7368], ["O", 0.5453, 0.2218, 0.9618], ["O", 0.7961, 0.4983, 0.8026], ["O", 0.3936, 0.8625, 0.6892], ["O", 0.6032, 0.137, 0.5763], ["O", 0.1703, 0.7471, 0.6427], ["Si", 0.7533, 0.0318, 0.9019], ["In", 0.6054, 0.6803, 0.6415], ["In", 0.2312, 0.2141, 0.5068], ["O", 0.1711, 0.4433, 0.779], ["In", 0.8047, 0.8114, 0.7246], ["O", 0.2559, 0.7305, 0.8937], ["O", 0.0204, 0.5519, 0.611], ["O", 0.7691, 0.3997, 0.8764], ["In", 0.3415, 0.8632, 0.8571], ["O", 0.9639, 0.9571, 0.4412], ["O", 0.544, 0.0485, 0.6753], ["O", 0.6832, 0.2215, 0.4433]]}, "structure_after_r2scan": {"lattice_angstrom": [[10.88, 0.0, 0.0], [0.0, 10.88, 0.0], [0.0, 0.0, 33.657]], "sites_fractional": [["Si", 0.0171, 0.0222, 0.4006], ["Si", 0.2335, 0.2167, 0.405], ["Si", 0.9682, 0.4792, 0.407], ["Si", 0.2623, 0.7797, 0.4052], ["Si", 0.5094, 0.9412, 0.4221], ["Si", 0.7564, 0.2765, 0.4054], ["Si", 0.523, 0.51, 0.4077], ["Si", 0.7033, 0.7435, 0.4194], ["Si", 0.1241, 0.3744, 0.3669], ["Si", 0.3836, 0.1194, 0.3641], ["Si", 0.1295, 0.8832, 0.3616], ["Si", 0.3719, 0.6227, 0.3699], ["Si", 0.6265, 0.3833, 0.362], ["Si", 0.8686, 0.1323, 0.3658], ["Si", 0.6239, 0.8747, 0.3633], ["Si", 0.8685, 0.631, 0.366], ["Si", 0.9989, 0.2508, 0.3244], ["Si", 0.2558, 0.0041, 0.3222], ["Si", 0.0002, 0.7499, 0.3248], ["Si", 0.2498, 0.5008, 0.3259], ["Si", 0.5017, 0.2514, 0.3241], ["Si", 0.751, 0.0029, 0.3245], ["Si", 0.4949, 0.746, 0.3253], ["Si", 0.7533, 0.5055, 0.3229], ["Si", 0.125, 0.125, 0.2828], ["Si", 0.375, 0.375, 0.2828], ["Si", 0.125, 0.625, 0.2828], ["Si", 0.375, 0.875, 0.2828], ["Si", 0.625, 0.125, 0.2828], ["Si", 0.875, 0.375, 0.2828], ["Si", 0.625, 0.625, 0.2828], ["Si", 0.875, 0.875, 0.2828], ["Si", 0.0, 0.0, 0.2424], ["Si", 0.25, 0.25, 0.2424], ["Si", 0.0, 0.5, 0.2424], ["Si", 0.25, 0.75, 0.2424], ["Si", 0.5, 0.0, 0.2424], ["Si", 0.75, 0.25, 0.2424], ["Si", 0.5, 0.5, 0.2424], ["Si", 0.75, 0.75, 0.2424], ["Si", 0.125, 0.375, 0.202], ["Si", 0.375, 0.125, 0.202], ["Si", 0.125, 0.875, 0.202], ["Si", 0.375, 0.625, 0.202], ["Si", 0.625, 0.375, 0.202], ["Si", 0.875, 0.125, 0.202], ["Si", 0.625, 0.875, 0.202], ["Si", 0.875, 0.625, 0.202], ["Si", 0.0, 0.25, 0.1616], ["Si", 0.25, 0.0, 0.1616], ["Si", 0.0, 0.75, 0.1616], ["Si", 0.25, 0.5, 0.1616], ["Si", 0.5, 0.25, 0.1616], ["Si", 0.75, 0.0, 0.1616], ["Si", 0.5, 0.75, 0.1616], ["Si", 0.75, 0.5, 0.1616], ["Si", 0.125, 0.125, 0.1212], ["Si", 0.375, 0.375, 0.1212], ["Si", 0.125, 0.625, 0.1212], ["Si", 0.375, 0.875, 0.1212], ["Si", 0.625, 0.125, 0.1212], ["Si", 0.875, 0.375, 0.1212], ["Si", 0.625, 0.625, 0.1212], ["Si", 0.875, 0.875, 0.1212], ["Si", 0.9992, 0.9995, 0.0795], ["Si", 0.2511, 0.2491, 0.0793], ["Si", 0.9995, 0.5008, 0.0799], ["Si", 0.2534, 0.7466, 0.0807], ["Si", 0.5038, 0.9961, 0.0793], ["Si", 0.7496, 0.2484, 0.0802], ["Si", 0.5019, 0.4974, 0.0829], ["Si", 0.7515, 0.7469, 0.0801], ["Si", 0.1267, 0.384, 0.0381], ["Si", 0.3762, 0.1158, 0.0387], ["Si", 0.1249, 0.8641, 0.0405], ["Si", 0.3825, 0.6207, 0.042], ["Si", 0.62, 0.3715, 0.0422], ["Si", 0.8682, 0.1257, 0.0372], ["Si", 0.6299, 0.8713, 0.0377], ["Si", 0.8691, 0.615, 0.0385], ["Si", 0.0234, 0.2307, 0.0015], ["Si", 0.2228, 0.0123, 0.0007], ["Si", 0.9785, 0.7603, 0.0017], ["Si", 0.2817, 0.4827, 0.9994], ["Si", 0.4787, 0.2662, 0.002], ["Si", 0.7755, 0.9722, 0.9963], ["Si", 0.529, 0.7172, 0.0015], ["Si", 0.7261, 0.5003, 0.9983], ["O", 0.8533, 0.1823, 0.8142], ["In", 0.8948, 0.6108, 0.491], ["In", 0.946, 0.0149, 0.6481], ["In", 0.3557, 0.9012, 0.4972], ["O", 0.017, 0.1899, 0.8735], ["O", 0.1635, 0.0515, 0.6487], ["O", 0.4592, 0.77, 0.963], ["In", 0.0793, 0.438, 0.5587], ["In", 0.554, 0.9595, 0.5839], ["O", 0.2806, 0.0567, 0.8744], ["O", 0.295, 0.2466, 0.4485], ["O", 0.3821, 0.3785, 0.7443], ["O", 0.7398, 0.6689, 0.5235], ["O", 0.5217, 0.8834, 0.5278], ["In", 0.4038, 0.6505, 0.9207], ["In", 0.8746, 0.5365, 0.748], ["In", 0.052, 0.8952, 0.4865], ["O", 0.0242, 0.0049, 0.8168], ["O", 0.9897, 0.4902, 0.8954], ["In", 0.1974, 0.5532, 0.6418], ["Si", 0.649, 0.1614, 0.6811], ["O", 0.7661, 0.59, 0.6291], ["In", 0.3501, 0.8491, 0.765], ["O", 0.6656, 0.3741, 0.5805], ["O", 0.3637, 0.0765, 0.5863], ["O", 0.4196, 0.9638, 0.8134], ["Si", 0.9403, 0.0952, 0.8436], ["O", 0.228, 0.5744, 0.5803], ["In", 0.2219, 0.2085, 0.6144], ["In", 0.6183, 0.9932, 0.7911], ["O", 0.9278, 0.8586, 0.6826], ["In", 0.1115, 0.6125, 0.9201], ["O", 0.2555, 0.8368, 0.5689], ["In", 0.5254, 0.4171, 0.6228], ["O", 0.6386, 0.8064, 0.8153], ["Si", 0.8674, 0.9605, 0.5673], ["In", 0.7622, 0.2371, 0.6074], ["O", 0.7436, 0.999, 0.9495], ["O", 0.1686, 0.894, 0.7406], ["O", 0.3771, 0.8619, 0.4261], ["O", 0.2222, 0.9919, 0.9527], ["O", 0.6265, 0.8343, 0.6813], ["O", 0.2078, 0.5997, 0.7014], ["O", 0.5415, 0.4715, 0.8227], ["In", 0.0416, 0.8268, 0.7981], ["O", 0.3954, 0.3048, 0.596], ["O", 0.0167, 0.7066, 0.9596], ["In", 0.189, 0.5851, 0.823], ["O", 0.8638, 0.377, 0.42], ["O", 0.9035, 0.4807, 0.5375], ["O", 0.9028, 0.3489, 0.7387], ["Si", 0.5122, 0.9285, 0.6937], ["O", 0.4185, 0.2179, 0.5212], ["Si", 0.6293, 0.8053, 0.8647], ["In", 0.0809, 0.7495, 0.7005], ["O", 0.0139, 0.6659, 0.835], ["In", 0.8537, 0.1562, 0.7499], ["O", 0.7315, 0.7099, 0.8796], ["Si", 0.8955, 0.5202, 0.6416], ["Si", 0.4525, 0.4452, 0.8614], ["O", 0.4684, 0.816, 0.6121], ["O", 0.3159, 0.5004, 0.8585], ["In", 0.7339, 0.5409, 0.5662], ["O", 0.5878, 0.168, 0.813], ["O", 0.7648, 0.418, 0.9588], ["O", 0.3466, 0.7029, 0.5034], ["In", 0.7021, 0.8448, 0.5052], ["O", 0.1279, 0.1268, 0.0057], ["O", 0.0191, 0.2402, 0.9516], ["O", 0.9623, 0.7193, 0.7516], ["O", 0.5137, 0.9361, 0.7418], ["O", 0.2765, 0.2385, 0.8005], ["O", 0.6132, 0.8493, 0.4471], ["In", 0.8996, 0.3242, 0.9112], ["O", 0.5114, 0.5017, 0.9031], ["O", 0.2314, 0.776, 0.8111], ["O", 0.982, 0.1288, 0.701], ["O", 0.7903, 0.9685, 0.7622], ["O", 0.9706, 0.8874, 0.5935], ["O", 0.1341, 0.2514, 0.5613], ["In", 0.145, 0.113, 0.914], ["O", 0.8842, 0.0987, 0.5866], ["O", 0.257, 0.5462, 0.9555], ["O", 0.4793, 0.4266, 0.4447], ["O", 0.0189, 0.5399, 0.4485], ["In", 0.6095, 0.6263, 0.7891], ["O", 0.1759, 0.7528, 0.4443], ["O", 0.4397, 0.6753, 0.7622], ["O", 0.3745, 0.369, 0.9887], ["Si", 0.4485, 0.1915, 0.5682], ["O", 0.8117, 0.7453, 0.4534], ["Si", 0.2546, 0.3355, 0.7655], ["O", 0.7347, 0.186, 0.9015], ["O", 0.4708, 0.299, 0.8717], ["In", 0.2859, 0.9015, 0.6278], ["O", 0.7667, 0.1059, 0.6553], ["In", 0.695, 0.3235, 0.8237], ["In", 0.1953, 0.6008, 0.4825], ["In", 0.4956, 0.2401, 0.4594], ["In", 0.39, 0.6889, 0.5633], ["O", 0.4652, 0.5505, 0.6645], ["In", 0.6158, 0.3384, 0.9214], ["In", 0.3798, 0.5479, 0.7212], ["O", 0.5419, 0.5898, 0.5875], ["O", 0.051, 0.7158, 0.5159], ["In", 0.0242, 0.3298, 0.6918], ["O", 0.6428, 0.9506, 0.8796], ["O", 0.173, 0.2594, 0.7306], ["O", 0.1826, 0.4267, 0.5058], ["O", 0.2019, 0.015, 0.4983], ["O", 0.4865, 0.7675, 0.8749], ["O", 0.6212, 0.6174, 0.4222], ["O", 0.4808, 0.044, 0.4562], ["In", 0.8524, 0.5774, 0.8593], ["O", 0.1205, 0.124, 0.4156], ["O", 0.8872, 0.8751, 0.992], ["In", 0.4014, 0.1536, 0.8349], ["O", 0.9497, 0.5525, 0.6858], ["O", 0.6262, 0.609, 0.9856], ["O", 0.8871, 0.3691, 0.639], ["O", 0.6777, 0.1768, 0.7273], ["O", 0.6181, 0.2855, 0.6565], ["O", 0.8828, 0.9386, 0.5193], ["O", 0.7317, 0.9013, 0.5744], ["O", 0.8681, 0.0079, 0.8764], ["In", 0.0891, 0.7395, 0.58], ["In", 0.1655, 0.072, 0.715], ["O", 0.1604, 0.3607, 0.6477], ["O", 0.7152, 0.6463, 0.7366], ["O", 0.5425, 0.2206, 0.9616], ["O", 0.778, 0.5063, 0.8029], ["O", 0.3731, 0.8857, 0.6842], ["O", 0.5893, 0.1452, 0.5764], ["O", 0.1569, 0.7563, 0.6412], ["Si", 0.7444, 0.0369, 0.9031], ["In", 0.5865, 0.6883, 0.6427], ["In", 0.2223, 0.2242, 0.5061], ["O", 0.1744, 0.458, 0.7783], ["In", 0.7906, 0.8189, 0.7235], ["O", 0.2431, 0.7237, 0.8938], ["O", 0.0055, 0.5637, 0.61], ["O", 0.7571, 0.4053, 0.8764], ["In", 0.3219, 0.8721, 0.8618], ["O", 0.9596, 0.958, 0.4391], ["O", 0.5366, 0.0617, 0.6732], ["O", 0.6782, 0.2242, 0.4425]]}, "definitions": "The barrier for holes is the channel's valence edge less the insulator's, and that for electrons is the insulator's conduction edge less the channel's. By our own rule, the glass's valence edge passes over one filled level for every 20 anions, which in oxides usually puts it 0.2 to 0.7 eV under the highest, and with nitrogen can put it further. Its conduction edge passes over up to as many empty levels that are spread over fewer than ten atoms.", "notes_on_the_results": {"why_null": "Most of this design's stacks have no gap, so charge can cross their interfaces and pin the line-up. The mean barriers are left null, as are those of each stack with no gap."}, "run_times": ["r²SCAN and HSE06 on the channel's crystal in our DFT code (8 atoms): 26 s on 16 vCPUs (Intel Xeon).", "melt, quench and vibrations of the glass with PET-MAD, 6 runs (117 atoms): 1,659 to 2,165 s each on 4 vCPUs (AMD EPYC).", "r²SCAN relaxation of the glass in our DFT code, 6 runs (117 atoms): 215 to 881 s each on 16 vCPUs (AMD EPYC, Intel Xeon).", "levels of the glass in our DFT code, once with HSE06 and twice with dielectric-dependent PBE0, 6 runs (117 atoms): 331 to 595 s each on 16 vCPUs (AMD EPYC, Intel Xeon).", "melt and quench of the insulator on the channel with PET-MAD, 10 runs (234 atoms): 634 to 1,646 s each on 16 vCPUs (Intel Xeon).", "r²SCAN relaxation of the stack in our DFT code, 10 runs (234 atoms): 131 to 443 s each on 16 vCPUs (AMD EPYC, Intel Xeon)."]}